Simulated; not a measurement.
{"formula": "GdY7O12", "space_group": "I2_12_12_1", "property": "lattice thermal conductivity", "of": {"temperature_K": 600}, "method": {"name": "the phonons' Boltzmann equation with three-phonon, four-phonon and isotope scattering but none by spins, and wave-like tunnelling between branches, on forces from r²SCAN", "program": "The DFT code, phono3py 4.13 and FourPhonon 1.3, with our own scripts for the force constants", "known_error": "In our test of r²SCAN near 300 K on 44 crystals that are bonded in three dimensions, it lay typically 13% above single crystals' measured values and 50% above polycrystals', and one in ten was off by a factor of 2. None of those was a metal or a magnet, or held hydrogen."}, "notes": ["Gd and Y are ordered here on sites with like surroundings, over which a real sample may mix them at random. The conductivity is the ordered model's. Scattering by disorder is left out, so the disordered alloy's may be several times lower, above all where it mixes unlike masses.", "The conductivity is a mean over directions, for the perfect lattice as it is at 0 K, whether or not that survives to this temperature.", "The force constants were fitted to the forces in 70 randomly displaced supercells, with Born charges found by perturbation theory with PBEsol, on the crystal as relaxed in that.", "The forces are those of the ferromagnetic state that was calculated, at 0 K. Heat that the spins carry is left out, and so is their scattering of phonons. That scattering would lower the lattice's part, above all where the spins are disordered. In our test at 300 K, MnF₂, MnO and MnTe, and NiO and Fe₂O₃ with a U, came out at 0.7 to 1.4 times their measured conductivities, but Cr₂O₃ at 3.4 times.", "The strongest bonds set the cubic forces' share, which says little of a loosely held atom.", "The carriers' medians are weighted by the heat that each mode carries, and that of the free path needn't be the product of the other two. These medians follow whichever modes still carry the heat, so more scattering can raise them.", "Branches are counted from the lowest at each wavevector.", "The phonons' mesh has 250 wavevectors, and a listed mode's share of the heat is that of all its equivalent wavevectors together. The modes nearest Γ also stand for the longer waves that the mesh misses, so their shares, and those of the lowest frequencies, depend on the mesh.", "Tunnelling between branches is in the conductivity, and is left out of the shares of the heat and of the medians.", "The grains' walls are taken to scatter every phonon.", "An element's sites are numbered in the order in which the structure lists them.", "The heat capacity and the diffusivity too are the vibrations' alone.", "Wavevectors q are in the reciprocal axes of the conventional cell.", "The remaining notes are on the crystal's structure and ground state.", "The gap in r²SCAN is typically 20 to 30% too narrow, by our tests.", "r²SCAN can choose the wrong magnetic order, or give one to a crystal that really has none."], "caution": "The crystal's structure or ground state is in some doubt; see the notes after the results.", "values": {"conductivity_W_per_m_K": 5.2, "conductivity_by_axis_W_per_m_K": {"a": 5.3, "b": 5.2, "c": 5.2}, "isotopically_pure_conductivity_W_per_m_K": 5.3, "conductivity_in_100_nm_grains_W_per_m_K": 3.4, "frequency_below_which_heat_is_carried_in_100_nm_grains_cm-1": {"50%": 68, "90%": 165}, "percent_of_heat_by_the_lowest_three_branches_in_100_nm_grains": 69, "lattice_thermal_diffusivity_mm2_per_s": 2.0, "isochoric_heat_capacity_MJ_per_m3_K": 2.6, "heat_carriers": {"median_free_path_nm": 61, "median_speed_km_per_s": 3.3, "median_lifetime_ps": 15, "percent_of_heat_capacity_that_carries_half_the_heat": 0.38}, "frequency_below_which_heat_is_carried_cm-1": {"50%": 53, "90%": 118}, "percent_of_heat_by_frequency_cm-1": {"0 to 40": 28, "40 to 60": 32, "60 to 80": 16, "80 to 100": 10, "100 to 120": 4, "120 to 140": 2, "140 to 160": 2, "160 to 180": 1, "over 180": 5}, "percent_of_heat_by_branch": {"1": 29, "2": 24, "3": 29, "4": 2, "5": 2, "6": 1, "7 to 120": 14}, "modes_that_carry_the_most_heat": [{"branch": 3, "at": "q = (1/5, 0, 0)", "equivalent_wavevectors": 2, "frequency_cm-1": 40, "speed_km_per_s": 6.3, "lifetime_ps": 39, "percent_of_heat": 3.6}, {"branch": 3, "at": "q = (0, 1/5, 0)", "equivalent_wavevectors": 2, "frequency_cm-1": 40, "speed_km_per_s": 6.3, "lifetime_ps": 38, "percent_of_heat": 3.5}, {"branch": 3, "at": "q = (0, 0, 1/5)", "equivalent_wavevectors": 2, "frequency_cm-1": 40, "speed_km_per_s": 6.3, "lifetime_ps": 38, "percent_of_heat": 3.5}, {"branch": 3, "at": "q = (1/5, 1/5, 1/5)", "equivalent_wavevectors": 8, "frequency_cm-1": 72, "speed_km_per_s": 6.2, "lifetime_ps": 10, "percent_of_heat": 2.8}, {"branch": 3, "at": "q = (1/5, 0, 1/5)", "equivalent_wavevectors": 4, "frequency_cm-1": 58, "speed_km_per_s": 6.3, "lifetime_ps": 16, "percent_of_heat": 2.5}, {"branch": 3, "at": "q = (0, 1/5, 1/5)", "equivalent_wavevectors": 4, "frequency_cm-1": 58, "speed_km_per_s": 6.3, "lifetime_ps": 15, "percent_of_heat": 2.4}, {"branch": 3, "at": "q = (1/5, 1/5, 0)", "equivalent_wavevectors": 4, "frequency_cm-1": 58, "speed_km_per_s": 6.3, "lifetime_ps": 15, "percent_of_heat": 2.4}, {"branch": 1, "at": "q = (1/5, 1/5, 1/5)", "equivalent_wavevectors": 8, "frequency_cm-1": 35, "speed_km_per_s": 3.2, "lifetime_ps": 31, "percent_of_heat": 2.2}], "heat_capacity_weighted_anharmonic_linewidth_percent_of_frequency": 3.0, "cubic_forces_at_classical_thermal_displacements_percent_of_harmonic": 20, "four_phonon_percent_of_heat_carrying_phonons_scattering": 4, "tunnelling_percent_of_conductivity": 16}, "structure": {"cell": {"a": 10.63, "b": 10.633, "c": 10.639}, "sites": [["Gd", "4c", 0, 0.25, 0.2181], ["Y", "4a", 0.2832, 0, 0.25], ["Y", "4a", 0.7816, 0, 0.25], ["Y", "4b", 0.25, 0.2167, 0], ["Y", "4b", 0.25, 0.7176, 0], ["Y", "4c", 0, 0.25, 0.7174], ["Y", "8d", 0.0007, 0.4998, 0.9988], ["O", "8d", 0.0982, 0.1408, 0.8698], ["O", "8d", 0.0996, 0.3608, 0.3718], ["O", "8d", 0.1297, 0.4012, 0.6414], ["O", "8d", 0.1307, 0.0963, 0.139], ["O", "8d", 0.1404, 0.13, 0.5985], ["O", "8d", 0.1423, 0.3706, 0.0979]], "relaxed_in": "r²SCAN", "starting_structure": "a guess, made by putting other elements into another crystal's structure, and relaxing or resizing it with learned potentials"}, "ground_state": {"method": "r²SCAN", "program": "dft", "energy_above_hull_meV_per_atom": 1, "magnetic_order": "ferromagnetic", "kind_of_order_is_decided_in_this_method": false}, "notes_on_the_results": {"notes": ["The conductivity would be 4% higher without four-phonon scattering, and unchanged in the relaxation-time approximation.", "Our own correction for the longest sound waves, which phono3py's mesh samples poorly, gives 14% of the conductivity.", "Tunnelling isn't calculated again for the mean values without four-phonon scattering, with one isotope of each element and in grains, but is held at 0.86 W/(m K).", "By the fitted force constants, the lowest optical mode at Γ is 101 cm⁻¹, with 65% of its kinetic energy on Gd and 28% on Y (19% on Y6); and the lowest mode of the waves that double the cell, at q = (1/2, 0, 1/2), is 65 cm⁻¹, with 50% of its kinetic energy on Y (18% on Y6), 35% on Gd and 15% on O.", "A separate calculation of its harmonic spectrum, by frozen waves, found no imaginary mode at its own wavevectors.", "The remaining notes are on the crystal's structure and ground state.", "The magnetic order is undecided, since the lowest states are too close to rank with confidence.", "The gap depends on the order: in r²SCAN and on the same k-points, another state, with opposed spins and no net moment, has a gap that is 0.08 eV wider."]}, "run_times": {"this_property": ["Drawing of randomly displaced supercells: 5 s on 4 vCPUs (AMD EPYC).", "r²SCAN single point, 74 runs (spin-polarised): from 29 s (120 atoms, 2 k-points) to 3.9 min (200 atoms, 2 k-points) on 16 vCPUs, summing to 1.8 h.", "PBEsol single point (40 atoms, 3×3×3 k-mesh, spin-polarised): 86 s on 4 vCPUs (AMD EPYC).", "PBEsol single point (40 atoms, 72 k-points, spin-polarised): 55 s on 16 vCPUs (AMD EPYC).", "PBEsol relaxation (40 atoms, 3×3×3 k-mesh, spin-polarised, 6 steps): 43 s on 16 vCPUs (AMD EPYC).", "PBEsol single point with band energies, 2 runs (40 atoms, 72 k-points, spin-polarised): 66 s (bands at 15 k-points) and 1.7 min (bands at 37 k-points) on 16 vCPUs (AMD EPYC).", "PBEsol DFPT permittivity and Born charges with their ground state (40 atoms, 3×3×3 k-mesh, spin-polarised): 12 min on 16 vCPUs (AMD EPYC).", "phono3py and FourPhonon, phonon Boltzmann transport with three-phonon scattering and randomly sampled four-phonon processes, after a fit of force constants to given forces (40 atoms, 250 three-phonon q-points): 26 min on 16 vCPUs (AMD EPYC).", "Together these used 40 vCPU-hours."]}}